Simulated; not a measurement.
{"material": "amorphous SiO₂/largely crystalline HfO₂ with an oxide layer of 75% Ta and 25% Sr", "family": "dipole layers between amorphous silica and largely crystalline hafnia", "design": {"dopant": "Ta", "codopant": "Sr", "share": 25}, "added_cations_1e14_per_cm2": {"Sr": 1.81, "Ta": 5.44}, "method": "Learned potentials made this structure. NEP89 quenched the two films, and PET-MAD relaxed them, and then, with every mass set to 25 u, melted the middle of the stack at 5000 K, held it at 3200 K for 4.5 ps, cooled it to 1400 K in 9 ps and then to 100 K, and relaxed it. r²SCAN at 500 eV (PAW, Γ point, dipole correction) then relaxed it for up to 12 steps, towards 0.12 eV/Å. Atoms tagged 0 stayed where the potentials put them, and those tagged 2 moved as one body. The undoped stacks' and crystalline oxides' values were calculated beforehand in the DFT code, with the same PAW files. A threshold shift is the vacuum step of a blank, which is the same stack with a layer of HfO₂, less this stack's.", "check_against_measurements": "This method missed its check: for six elements, differences between mean shifts were 0.32 V off, where 0.25 was allowed and predicting no change gives 0.44. That supports a large change's direction, and not its size. The other quantities are unchecked. Measured with Sr alone, in other stacks: the most negative of five caps of unknown dose (Kirsch et al., Applied Physics Letters, 2008), whose shifts were 0.25 to 0.6 V in size (Sivasubramani et al., VLSI Symposium 2007).", "limits": "There is no silicon channel, gate metal or fixed charge, and the layer was put at the interface by hand. The potentials have no explicit long-range electrostatics. PET-MAD's energies favour large dipoles more than r²SCAN's do, so it probably exaggerates differences between layers. The slab's free faces can set its gap. The melt's height is fixed by an assumed volume for each oxide, which the added thickness mostly repeats.", "note": "This is one small glass. Its step scatters from glass to glass by 0.6 to 1.2 V, depending on the layer, so only the mean of many is a prediction. A state's shares are as the DFT code divides it among the atoms, and another division would give other shares.", "zero_of_the_shifts": "The blank only adds HfO₂ to HfO₂, which should shift nothing, yet its vacuum step lies 0.26 ± 0.05 V from that of the stack with no layer, for an unknown cause. So the zero of these shifts is unsure by about that much, and those from the blank were mostly more negative than the measured ones.", "threshold_shift_of_all_cells_V": {"mean": -0.465, "standard_error": 0.065, "cells": 127, "mean_from_the_stack_with_no_layer": -0.205}, "r2SCAN": {"vacuum_step_hafnia_less_silica_eV": -1.009, "slab_gap_eV": 3.673, "highest_filled_state_shares": {"Si": 0.0, "O": 0.96, "Hf": 0.04, "Sr": 0.0, "Ta": 0.0}, "lowest_empty_state_shares": {"Si": 0.0, "O": 0.35, "Hf": 0.14, "Sr": 0.0, "Ta": 0.51}, "threshold_shift_V": -0.596, "largest_force_left_eV_per_angstrom": 0.106, "dopants": {"Sr": {"effective_coordination_number": 4.8, "oxygen_bond_angstrom": 2.535, "share_of_its_oxygens_on_Si": 0.8, "share_of_its_oxygens_on_Hf": 0.3}, "Ta": {"effective_coordination_number": 5.43, "oxygen_bond_angstrom": 1.962, "share_of_its_oxygens_on_Si": 0.22, "share_of_its_oxygens_on_Hf": 0.63}}, "Si_O_Si_bridges": 41, "oxygens_on_one_Si": 14, "O_O_bonds": 0}, "structure_from_the_learned_potentials": {"cell_angstrom": [10.5, 10.5, 30.0], "elements": "Si Si O O Si O O Si O Si Si Si O O O O Si Si O O O O Si O O O O O Si O Si O O O O O Si O Si O Si O O O O O O O O O Si O Si Si Si Si O Si O O O O O Si Si O O O O O O Si O Hf O Hf O O O O O O O O O Hf O Hf Hf O O O O O O Hf Hf O Hf Hf O O O O O O Hf Hf O Hf Hf Hf O O Hf O Hf O O Hf O Hf O O Hf Hf O Hf O O O O O O Hf O O O O Hf O Hf O O O O Sr Ta O Ta Ta O O O O O O O Ta Sr Ta O O O O O O O Ta", "tags": "0110000100011010001011010101101001010110101110000001011100011110110101012221211111212112122112121111211222211121222122222222121122211122112211111111111111111111111111111", "positions_angstrom": [[4.136, 7.156, 6.447], [6.262, 2.396, 11.75], [7.758, 2.831, 11.339], [8.192, 3.64, 8.766], [0.783, 10.255, 6.099], [3.46, 0.611, 9.132], [5.888, 6.121, 8.666], [3.364, 8.774, 11.515], [10.328, 5.417, 8.044], [1.398, 2.364, 6.593], [1.23, 7.497, 6.018], [6.748, 7.101, 12.964], [6.153, 0.982, 12.488], [1.045, 3.868, 6.169], [7.368, 9.675, 15.956], [9.166, 0.664, 8.964], [3.33, 0.616, 7.524], [4.938, 7.411, 9.063], [4.084, 8.72, 17.194], [4.761, 0.127, 6.985], [3.602, 4.804, 13.792], [5.442, 6.216, 12.643], [5.347, 4.935, 7.644], [9.746, 10.266, 18.904], [4.253, 4.158, 8.553], [3.376, 10.424, 11.5], [7.31, 9.97, 7.2], [1.207, 6.317, 10.023], [8.899, 6.755, 10.919], [4.71, 5.647, 6.328], [8.7, 3.628, 10.294], [0.608, 2.029, 7.974], [0.932, 1.259, 5.464], [1.059, 0.693, 10.26], [3.703, 7.352, 8.006], [2.848, 2.571, 10.548], [5.804, 9.42, 7.269], [4.034, 4.77, 11.031], [4.168, 3.439, 17.867], [8.168, 1.87, 6.819], [10.48, 1.537, 9.389], [9.794, 10.191, 6.696], [7.369, 1.793, 14.777], [5.411, 2.575, 10.368], [1.788, 8.502, 11.214], [0.265, 6.257, 5.575], [1.03, 7.616, 7.648], [5.348, 8.243, 6.201], [2.071, 10.156, 7.118], [5.714, 8.797, 8.772], [7.937, 3.423, 7.192], [10.103, 2.827, 10.287], [8.584, 0.428, 7.443], [2.65, 0.945, 10.454], [4.108, 3.491, 10.037], [1.12, 7.058, 11.46], [6.418, 3.913, 7.015], [10.377, 4.962, 6.482], [2.784, 7.264, 5.591], [4.284, 7.819, 10.525], [10.079, 7.178, 11.949], [8.825, 5.145, 10.821], [4.417, 4.714, 16.876], [0.256, 6.779, 8.813], [4.598, 4.837, 12.528], [7.52, 7.311, 11.548], [2.973, 2.084, 6.895], [9.377, 7.385, 9.476], [0.846, 8.879, 5.248], [1.93, 6.249, 12.56], [8.918, 4.305, 6.237], [8.757, 2.244, 15.546], [3.662, 0.349, 24.688], [10.282, 7.347, 23.224], [6.148, 2.097, 22.924], [8.608, 5.143, 20.563], [6.146, 5.596, 22.931], [2.555, 6.597, 17.938], [7.661, 7.072, 20.683], [9.262, 6.419, 16.506], [1.376, 5.97, 15.215], [2.004, 0.196, 16.915], [0.897, 9.095, 22.932], [8.079, 8.58, 18.576], [0.894, 5.598, 22.937], [7.79, 7.739, 15.57], [3.64, 2.257, 16.887], [2.369, 2.098, 24.316], [6.343, 0.102, 14.308], [8.911, 3.846, 24.693], [8.871, 2.102, 22.728], [5.794, 0.484, 17.708], [2.037, 8.926, 19.925], [3.624, 2.104, 22.732], [3.42, 0.246, 19.026], [10.282, 3.847, 23.221], [5.974, 2.222, 20.405], [7.481, 6.27, 14.174], [1.298, 0.052, 18.707], [4.035, 9.349, 20.494], [6.147, 9.096, 22.929], [6.414, 7.101, 17.013], [7.598, 3.429, 20.838], [3.623, 9.095, 22.735], [3.66, 3.846, 24.69], [8.869, 5.596, 22.736], [2.368, 5.596, 24.321], [1.13, 7.214, 19.355], [0.858, 1.924, 19.49], [8.981, 9.107, 20.519], [2.368, 9.095, 24.319], [7.748, 0.047, 17.83], [8.911, 0.35, 24.683], [8.909, 7.347, 24.694], [7.617, 9.095, 24.317], [1.908, 5.61, 20.374], [10.285, 0.347, 23.216], [6.469, 3.846, 24.742], [3.619, 5.596, 22.734], [7.619, 2.098, 24.313], [3.659, 7.346, 24.689], [5.035, 0.348, 23.218], [6.472, 0.349, 24.742], [1.219, 3.845, 24.748], [1.022, 3.936, 19.296], [7.617, 5.596, 24.319], [4.425, 7.348, 21.145], [9.298, 1.99, 20.457], [1.222, 0.348, 24.742], [1.219, 7.349, 24.752], [6.469, 7.347, 24.745], [9.63, 8.387, 14.985], [7.605, 0.954, 19.854], [10.017, 0.238, 21.208], [5.031, 3.846, 23.217], [8.871, 9.093, 22.734], [4.932, 3.872, 21.126], [3.069, 3.882, 19.008], [0.897, 2.099, 22.929], [5.032, 7.345, 23.218], [4.638, 0.234, 15.199], [3.879, 5.483, 20.586], [5.018, 6.183, 18.964], [10.246, 3.854, 21.089], [7.704, 5.459, 18.682], [6.645, 8.542, 13.756], [1.718, 3.415, 15.274], [4.004, 0.213, 17.058], [4.349, 6.752, 15.297], [9.185, 4.739, 17.51], [6.703, 7.28, 19.032], [1.935, 8.359, 14.993], [5.649, 3.576, 12.768], [10.268, 7.699, 20.886], [9.236, 3.36, 18.885], [10.17, 5.703, 19.17], [0.556, 8.248, 17.673], [5.496, 2.967, 18.659], [2.847, 6.892, 14.131], [6.087, 4.312, 15.15], [4.245, 6.832, 17.201], [10.111, 2.478, 14.79], [3.675, 8.249, 13.013], [8.849, 1.334, 16.885], [5.652, 8.775, 19.455], [0.547, 4.214, 17.314], [5.056, 0.483, 21.114], [8.251, 3.766, 16.175], [0.481, 7.558, 15.92]]}, "structure_after_r2SCAN": {"cell_angstrom": [10.5, 10.5, 30.0], "elements": "Si Si O O Si O O Si O Si Si Si O O O O Si Si O O O O Si O O O O O Si O Si O O O O O Si O Si O Si O O O O O O O O O Si O Si Si Si Si O Si O O O O O Si Si O O O O O O Si O Hf O Hf O O O O O O O O O Hf O Hf Hf O O O O O O Hf Hf O Hf Hf O O O O O O Hf Hf O Hf Hf Hf O O Hf O Hf O O Hf O Hf O O Hf Hf O Hf O O O O O O Hf O O O O Hf O Hf O O O O Sr Ta O Ta Ta O O O O O O O Ta Sr Ta O O O O O O O Ta", "tags": "0110000100011010001011010101101001010110101110000001011100011110110101012221211111212112122112121111211222211121222122222222121122211122112211111111111111111111111111111", "positions_angstrom": [[4.136, 7.156, 6.447], [6.392, 2.448, 11.786], [7.869, 2.865, 11.329], [8.192, 3.64, 8.766], [0.783, 10.255, 6.099], [3.46, 0.611, 9.132], [5.888, 6.121, 8.666], [3.448, 8.84, 11.51], [10.328, 5.417, 8.044], [1.398, 2.364, 6.593], [1.23, 7.497, 6.018], [6.976, 7.24, 13.075], [6.374, 1.072, 12.595], [1.045, 3.868, 6.169], [7.824, 9.867, 16.03], [9.166, 0.664, 8.964], [3.33, 0.616, 7.524], [4.938, 7.411, 9.063], [4.588, 8.986, 17.286], [4.761, 0.127, 6.985], [3.869, 4.943, 13.868], [5.69, 6.313, 12.714], [5.347, 4.935, 7.644], [10.338, 10.491, 19.014], [4.253, 4.158, 8.553], [3.423, 10.492, 11.5], [7.31, 9.97, 7.2], [1.262, 6.338, 10.007], [9.024, 6.791, 10.978], [4.71, 5.647, 6.328], [8.765, 3.679, 10.27], [0.608, 2.029, 7.974], [0.932, 1.259, 5.464], [1.084, 0.735, 10.27], [3.703, 7.352, 8.006], [2.914, 2.619, 10.554], [5.804, 9.42, 7.269], [4.219, 4.809, 11.093], [4.769, 3.715, 17.976], [8.168, 1.87, 6.819], [10.487, 1.545, 9.388], [9.794, 10.191, 6.696], [7.807, 1.995, 14.856], [5.477, 2.592, 10.436], [1.875, 8.532, 11.235], [0.265, 6.257, 5.575], [1.03, 7.616, 7.648], [5.348, 8.243, 6.201], [2.071, 10.156, 7.118], [5.714, 8.797, 8.772], [7.937, 3.423, 7.192], [10.162, 2.875, 10.246], [8.584, 0.428, 7.443], [2.677, 0.996, 10.456], [4.191, 3.533, 10.08], [1.282, 7.048, 11.473], [6.418, 3.913, 7.015], [10.377, 4.962, 6.482], [2.784, 7.264, 5.591], [4.311, 7.824, 10.522], [10.246, 7.101, 11.993], [8.862, 5.194, 10.8], [5.097, 4.978, 16.996], [0.256, 6.779, 8.813], [4.833, 4.935, 12.579], [7.707, 7.435, 11.636], [2.973, 2.084, 6.895], [9.437, 7.432, 9.521], [0.846, 8.879, 5.248], [2.181, 6.34, 12.581], [8.918, 4.305, 6.237], [9.205, 2.443, 15.626], [4.297, 0.665, 24.804], [10.916, 7.662, 23.341], [6.783, 2.413, 23.041], [9.201, 5.478, 20.693], [6.78, 5.912, 23.048], [3.048, 6.808, 17.942], [8.193, 7.361, 20.805], [9.665, 6.636, 16.588], [1.7, 6.148, 15.25], [2.508, 0.519, 17.079], [1.531, 9.411, 23.048], [8.614, 8.85, 18.702], [1.529, 5.914, 23.054], [8.2, 7.924, 15.617], [4.226, 2.537, 16.993], [3.004, 2.414, 24.433], [6.766, 0.272, 14.418], [9.545, 4.162, 24.809], [9.506, 2.418, 22.845], [6.326, 0.752, 17.772], [2.634, 9.173, 20.017], [4.259, 2.42, 22.849], [3.993, 0.54, 19.16], [10.916, 4.163, 23.338], [6.581, 2.534, 20.547], [7.762, 6.422, 14.256], [1.856, 0.378, 18.884], [4.628, 9.645, 20.62], [6.781, 9.412, 23.045], [6.893, 7.386, 17.128], [8.209, 3.752, 20.98], [4.257, 9.411, 22.852], [4.294, 4.162, 24.807], [9.503, 5.912, 22.852], [3.002, 5.912, 24.437], [1.68, 7.506, 19.421], [1.424, 2.241, 19.621], [9.556, 9.416, 20.632], [3.002, 9.411, 24.436], [8.246, 0.272, 17.939], [9.545, 0.665, 24.799], [9.544, 7.663, 24.811], [8.251, 9.411, 24.433], [2.505, 5.935, 20.444], [10.919, 0.663, 23.332], [7.104, 4.161, 24.858], [4.254, 5.912, 22.851], [8.253, 2.414, 24.429], [4.294, 7.662, 24.806], [5.669, 0.663, 23.334], [7.106, 0.665, 24.859], [1.854, 4.161, 24.865], [1.603, 4.248, 19.371], [8.251, 5.911, 24.436], [5.063, 7.65, 21.271], [9.885, 2.314, 20.591], [1.856, 0.664, 24.859], [1.854, 7.665, 24.868], [7.103, 7.663, 24.861], [10.028, 8.596, 15.05], [8.201, 1.256, 19.95], [10.616, 0.546, 21.314], [5.666, 4.162, 23.333], [9.505, 9.409, 22.85], [5.544, 4.198, 21.237], [3.649, 4.16, 19.092], [1.531, 2.414, 23.045], [5.666, 7.66, 23.335], [5.091, 0.485, 15.311], [4.466, 5.797, 20.713], [5.504, 6.521, 19.066], [10.853, 4.181, 21.187], [8.247, 5.738, 18.82], [6.935, 8.697, 13.851], [2.127, 3.552, 15.352], [4.522, 0.483, 17.189], [4.67, 6.96, 15.335], [9.674, 4.959, 17.62], [7.222, 7.555, 19.149], [2.321, 8.521, 15.044], [5.85, 3.656, 12.809], [10.83, 7.985, 20.976], [9.781, 3.607, 18.987], [10.724, 5.971, 19.248], [1.036, 8.447, 17.739], [6.076, 3.217, 18.795], [3.149, 7.007, 14.155], [6.556, 4.341, 15.162], [4.739, 7.086, 17.233], [10.531, 2.671, 14.824], [3.889, 8.367, 12.986], [9.339, 1.522, 16.952], [6.221, 9.1, 19.554], [1.051, 4.466, 17.396], [5.679, 0.777, 21.228], [8.733, 3.957, 16.295], [0.877, 7.762, 15.993]]}, "run_times": ["melt and quench of 2 cells with the learned potential PET-MAD, 64 runs (169 atoms): 2,132 to 3,980 s each on 4 vCPUs (AMD EPYC, Intel Xeon).", "r²SCAN relaxation, 128 runs (169 atoms): 130 to 752 s each on 16 vCPUs (AMD EPYC, Intel Xeon).", "HSE06 single point, 4 runs (169 atoms): 419 to 652 s each on 16 vCPUs (AMD EPYC)."]}